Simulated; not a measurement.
{"subject": "Diffusion of one Cu adatom on Co(0001) under 1.5% of biaxial tension", "series": ["Adatoms on Co(0001) under 1.5% of biaxial tension, in which the adatom changes", "Cu adatoms on Co(0001), under strain, in which the biaxial strain changes"], "substrate": "The cell has Co₆₄ and one adatom, in 10.21 × 10.21 Å at 60°, and is 22.0 Å high. It was cut from the hcp crystal (a = 2.516 Å in RPBE, and r²SCAN+rVV10's c/a of 1.626), with close-packed rows along x, and its lowest 32 atoms are held. In RPBE the slab's moments of over 0.3 μB are all parallel. The clean slab was relaxed in each semilocal method, also from one random shake, which found nothing lower by over 0.02 eV. No other reconstruction was tried, whatever the real face does.", "method": {"RPBE": "Plane-wave PAW in the DFT code, with a cutoff of 420 eV (the middle of a smooth one), 3 × 3 k-points centred on Γ, Gaussian smearing of 0.15 eV extrapolated to zero, and a dipole correction. Spin is collinear, with a free moment. Each site and saddle is converged to 0.03 eV/Å on DFT's own forces, and each saddle's DFT curvature along its path is negative or nearly zero, unless a doubt says otherwise. Forces had an SCF tolerance of 1e-6 eV an atom, which is looser than the default. Each energy had the default, and the program's search for lower electronic states. In a magnetic slab that search keeps the order of the slab's moments.", "r²SCAN+rVV10": "Converged in the same way at its own lattice constant (-2.1%), with a cutoff of 510 eV. Its points began at RPBE's, and it had no search of its own for other sites or paths.", "search": "The learned potential PET-OMat-S v1.0.0, corrected to this case's 9 RPBE points, proposed the structures. From 6 unlike places it found 2 sites and traced 1 path between sites, and 4 exchanges with one surface atom, of which DFT followed the lowest if it came within about 0.6 eV of the hops. Every energy here is DFT's, but which sites a saddle joins, and the stability of each point in other directions, rest on that corrected potential. An exchange that DFT didn't follow can still end far below the adatom's lowest site.", "left_out": "The energies have no zero-point or thermal part, and no spin–orbit coupling. The cell is neutral, and the surface has no defects but those named."}, "known_errors": ["No measurement on a strained, capped, alloyed or partly covered metal was compared. Against 87 measured barriers on flat faces, mostly of metals, r²SCAN+rVV10's median error is 26% (0.08 eV), more often too high than too low, which misses our mark of 20%. Between cases that share an adatom or a substrate and differ by over 0.1 eV, it has the right order in 169 of 186 pairs, with a mean error of 47% of the mean difference. The measurements have errors too, and those of different laboratories sometimes differ severalfold. On the 67 that all three have, the median errors are 25% in r²SCAN+rVV10, 26% in PBEsol and 19% in RPBE.", "Against 26 measured adsorption energies of metal atoms, nearly all on metals, r²SCAN+rVV10's median error is 26% (0.53 eV; always guessing the measured median gives 15%), and it binds too strongly in 21. That misses our mark of 10%.", "A harder search from other starts, begun on another potential, was made for 24 random cases of this sort. It changed none of 31 barriers by over 0.03 eV, and 2 more had a value in only one of the searches. Rearranged structures are only met by chance, and it met one over 0.1 eV below the usual search's lowest in 1 of those cases. In one its lowest site was 1.6 eV (20%) higher.", "In 15 random cases on flat metals, two more layers with a finer k-mesh and more vacuum changed barriers by a mean of 0.01 eV (2% of their mean size) and at most 0.03 eV, and adsorption energies by a mean of 0.04 eV (1% or less of their mean size) and at most 0.14 eV. In 1 case the larger cell gave no barrier. In one more the two cells' lowest sites were unlike structures, 2.8 eV apart.", "In 11 random cases on flat metals, a wider cell changed barriers by a mean of 0.01 eV (3% of their mean size) and at most 0.07 eV, and adsorption energies by a mean of 0.04 eV (1% of their mean size) and at most 0.11 eV. In one more the two cells' lowest sites were unlike structures, 1.1 eV apart."], "meanings": "An adsorption energy is from the clean slab and the free atom, and is negative where the atom binds. A barrier for hopping is the highest saddle on the lowest route that was found from the adatom's lowest site to a copy of it, less that site's energy. A structure counts as rearranged, and not as a site, if an atom of the slab has left its place, or if the adatom lies over 2 Å below where it would touch the slab from above (by covalent radii).", "energies_eV": {"barrier for hopping, in the easiest direction": {"RPBE": 0.065, "r²SCAN+rVV10": 0.07}, "adsorption energy": {"RPBE": -2.526, "r²SCAN+rVV10": -3.364}}, "rates_per_second": {"about": "At 25, 100, 250 and 400 °C, for crossing one copy of that saddle from the site that its barrier counts from, by transition-state theory with no tunnelling or recrossing. Every method takes RPBE's prefactors, which treat the adatom alone, on a held slab, as a quantum harmonic oscillator. The prefactors haven't been checked against measurements, and an error of 0.1 eV in a barrier changes a rate 49-fold at 25 °C and 5.6-fold at 400 °C.", "hopping, in the easiest direction": {"prefactor": "1.7e12, 1.7e12, 1.7e12, 1.7e12 (from vibrations of 2.2, 2.2 and 5.2 THz at the site, and 2.9 and 5.2 THz across the saddle)", "RPBE": "1.3e11, 2.2e11, 4.0e11, 5.5e11", "r²SCAN+rVV10": "1.1e11, 1.9e11, 3.6e11, 5.0e11"}}, "routes_in_RPBE": {"barrier for hopping, in the easiest direction": "Routes of this height span the whole plane. On the corrected potential one of them has 2 moves, of 1.5 and 1.5 Å, and advances by (1.3, 2.2) Å."}, "sites_and_saddles_in_RPBE": {"lowest site": {"place": "an hcp hollow (above an atom of the second layer)", "nearest_neighbours_A": "3 Co at 2.44", "height_over_the_clean_slab's_outermost_atom_A": 1.93, "most_displaced_atom_of_the_slab": "Co, by 0.03 Å", "adatom's_Bader_charge_e": -0.02, "adatom's_Hirshfeld_moment_muB_along_the_top_layer's": 0.09, "change_in_the_work_function_eV": -0.35, "atoms_around_the_adatom_A": "Cu 0.00 0.00 0.00; Co 0.00 1.50 -1.92; Co -1.30 -0.75 -1.92; Co 1.30 -0.75 -1.92; Co 2.55 1.47 -1.91; Co -2.55 1.47 -1.91; Co 0.00 -2.94 -1.91; Co 0.00 0.00 -3.87"}, "saddle of the hop": {"energy_over_the_lowest_site_eV": 0.065, "place": "a bridge", "nearest_neighbours_A": "2 Co at 2.38, 1 Co at 2.84", "height_over_the_clean_slab's_outermost_atom_A": 1.95, "most_displaced_atom_of_the_slab": "Co, by 0.07 Å", "adatom's_Bader_charge_e": -0.01, "adatom's_Hirshfeld_moment_muB_along_the_top_layer's": 0.06, "change_in_the_work_function_eV": -0.35, "adatom's_rough_share_of_the_motion_along_the_path": 0.98, "atoms_around_the_adatom_A": "Cu 0.00 0.00 0.00; Co -0.62 -1.18 -1.97; Co 0.71 1.13 -1.97; Co -1.83 1.06 -1.89; Co 1.92 -1.11 -1.90; Co -3.15 -1.13 -1.94; Co -0.59 3.30 -1.94; Co 0.68 -3.35 -1.94; Co 3.25 1.08 -1.94; Co 0.69 -0.39 -3.90"}, "other site 1": {"energy_over_the_lowest_site_eV": 0.023, "place": "an fcc hollow (above no atom of the second layer)", "nearest_neighbours_A": "3 Co at 2.45", "height_over_the_clean_slab's_outermost_atom_A": 1.95, "most_displaced_atom_of_the_slab": "Co, by 0.02 Å", "adatom's_Bader_charge_e": -0.02, "adatom's_Hirshfeld_moment_muB_along_the_top_layer's": 0.04, "change_in_the_work_function_eV": -0.35, "atoms_around_the_adatom_A": "Cu 0.00 0.00 0.00; Co -0.01 -1.49 -1.94; Co 1.28 0.75 -1.94; Co -1.30 0.75 -1.94; Co 2.53 -1.46 -1.93; Co -0.01 2.94 -1.93; Co -2.55 -1.46 -1.93; Co 1.27 -0.73 -3.89; Co -1.29 -0.73 -3.89; Co -0.01 1.48 -3.89"}}, "clean_surface": {"work_function_eV": {"RPBE": 4.68, "r²SCAN+rVV10": 5.02}, "top_layer's_d_band_centre_from_the_Fermi_level_eV": {"RPBE": {"Co": -1.34}}, "largest_Hirshfeld_moment_of_an_atom_muB": {"RPBE": 1.81, "r²SCAN+rVV10": 1.88}}, "free_atom": {"moment_muB": {"RPBE": 1.0, "r²SCAN+rVV10": 1.0}}, "run_times": ["r²SCAN+rVV10 relaxation of a bulk metal in the DFT code (2 atoms): 14 s on 8 vCPUs (AMD EPYC).", "r²SCAN+rVV10 relaxation of a clean slab (64 atoms): 368 s on 16 vCPUs (AMD EPYC).", "RPBE relaxation of a bulk metal in the DFT code (2 atoms): 13 s on 8 vCPUs (AMD EPYC).", "RPBE relaxation of a clean slab, 2 runs (64 atoms): 44 to 625 s each on 16 vCPUs (AMD EPYC, Intel Xeon).", "search for sites and paths on the learned potential PET-OMat-S v1.0.0 (65 atoms): 110 s on 8 vCPUs (Intel Xeon).", "RPBE single points that steer the search in the DFT code, 3 runs (65 atoms): 43 to 268 s each on 16 vCPUs (AMD EPYC, Intel Xeon).", "search for sites and paths on the learned potential PET-OMat-S v1.0.0, corrected to the DFT points so far, 2 runs (65 atoms): 114 to 166 s each on 8 vCPUs (AMD EPYC).", "RPBE points that settle a minimum, and its search for lower states, in the DFT code, 2 runs (65 atoms): 312 to 381 s each on 16 vCPUs (AMD EPYC, AMD EPYC 9755).", "RPBE points that settle a saddle, and its search for lower states, in the DFT code (65 atoms): 195 s on 16 vCPUs (AMD EPYC).", "RPBE single point of a clean slab, with the search for lower states, in the DFT code (64 atoms): 212 s on 16 vCPUs (Intel Xeon).", "RPBE states of a free atom in the DFT code (1 atoms): 11 s on 8 vCPUs (AMD EPYC).", "RPBE single points for the adatom's vibrations in the DFT code, 2 runs (65 atoms): 245 to 607 s each on 16 vCPUs (AMD EPYC, Intel Xeon).", "r²SCAN+rVV10 single point of a clean slab, with the search for lower states, in the DFT code (64 atoms): 313 s on 16 vCPUs (AMD EPYC).", "r²SCAN+rVV10 states of a free atom in the DFT code (1 atoms): 30 s on 8 vCPUs (AMD EPYC).", "r²SCAN+rVV10 points that settle a minimum, and its search for lower states, in the DFT code, 2 runs (65 atoms): 363 to 688 s each on 16 vCPUs (AMD EPYC, AMD EPYC 9755).", "r²SCAN+rVV10 points that settle a saddle, and its search for lower states, in the DFT code (65 atoms): 1,315 s on 16 vCPUs (Intel Xeon)."]}